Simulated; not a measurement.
{"formula": "RbUO3", "space_group": "Pm-3m", "property": "infrared spectrum", "method": {"name": "r²SCAN+U (U = 1 eV on uranium), from the harmonic vibrations at Γ and the Born charges, with those charges from Berry phases, and with the electronic permittivity in HSE06", "program": "dft", "known_error": "In our tests of r²SCAN on 200 measured infrared and Raman lines of 41 crystals, half of the frequencies were within 1.6% and nine in ten within 7%, soft ones worst, but no intensity was compared with a measurement; none of those tests was on a magnet."}, "notes": ["In our tests HSE06's electronic permittivity was 5% below the measured one in MnO, and 7 to 25% below PBEsol+U's in four oxides.", "By symmetry, the optical modes are 3T1u, seen in infrared spectra alone; and T2u, seen in neither.", "Only a few kinds of bond are examined in naming a mode's motion, so it may also stretch others.", "The lines are at their harmonic, transverse frequencies. Stability away from Γ wasn't calculated. Intensities are areas, averaged over directions and for a mole of the formula as it's written. A relative one has the largest as 100, and is null where symmetry forbids the line. Only the main shares of the kinetic energy are given.", "The values leave out spin–orbit coupling.", "The remaining notes are on the crystal's structure and ground state.", "The ground state's moments on uranium are the spins alone, without the orbital moments that spin–orbit coupling brings. The real moments on uranium, and their order, may be quite different, or they may vanish.", "In our tests on UO₂, CeO₂ and CeF₃, the gap in r²SCAN+U was about 1 to 3 eV too narrow (against the measured gaps in Chen and Kaltsoyannis, J. Phys. Chem. C 126, 11426, 2022; Lukens et al., Chemical Science, 2023; and Itoh et al., Journal of Luminescence, 2009).", "With spin–orbit coupling a gap in r²SCAN+U is usually too narrow, so it needn't be nearer the real one than the gap without.", "r²SCAN+U can choose the wrong magnetic order, or give one to a crystal that really has none."], "structure": {"cell": {"a": 4.336}, "sites": [["Rb", "1a", 0, 0, 0], ["U", "1b", 0.5, 0.5, 0.5], ["O", "3c", 0, 0.5, 0.5]], "relaxed_in": "r²SCAN+U (U = 1 eV on uranium)", "starting_structure": "a measured one from the Crystallography Open Database"}, "values": {"infrared_active_lines": 3, "strongest_line_cm-1": 400, "its_intensity_km_per_mol": 5639, "total_intensity_km_per_mol": 7356, "highest_polar_longitudinal_frequency_cm-1": 705, "lines": [{"frequency_cm-1": 113, "symmetry": "T1u", "relative_intensity": 0, "raman_active": false, "kinetic_energy": "Rb 77%, U 21%"}, {"frequency_cm-1": 242, "symmetry": "T2u", "relative_intensity": null, "raman_active": false, "kinetic_energy": "O 100%"}, {"frequency_cm-1": 246, "symmetry": "T1u", "relative_intensity": 30, "raman_active": false, "kinetic_energy": "O 87%"}, {"frequency_cm-1": 400, "symmetry": "T1u", "relative_intensity": 100, "raman_active": false, "kinetic_energy": "O 97%", "motion": "stretches U–O"}]}, "ground_state": {"method": "r²SCAN+U", "program": "dft", "energy_above_hull_meV_per_atom": 0, "magnetic_order": "antiferromagnetic"}, "notes_on_the_results": {"notes": ["The Born charges, as means over directions and each element's atoms, are 1.23 for Rb, 6.85 for U and −2.69 for O. A line's dipole needn't follow from the mean Born charges, since their principal values run from −5.86 to −1.11 for O. A flat surface's strongest phonon polariton, at which the permittivity is −1, lies at 656 cm⁻¹."]}, "run_times": {"this_property": ["r²SCAN+U finite-difference Γ-point phonons with their ground state (10 atoms, 5×5×5 k-mesh, spin-polarised): 1.8 min on 16 vCPUs (Intel Xeon).", "r²SCAN+U single point with Berry-phase polarisation, 5 runs (10 atoms, 5×5×5 k-mesh, spin-polarised): 40 s to 1.9 min each on 4 vCPUs (Intel Xeon), summing to 6.0 min.", "HSE06 single point (10 atoms, 3×3×3 k-mesh, spin-polarised): 14 s on 16 vCPUs (AMD EPYC).", "HSE06 DFPT permittivity and Born charges with their ground state (10 atoms, 3×3×3 k-mesh, spin-polarised): 95 s on 16 vCPUs (Intel Xeon).", "Together these used 82 vCPU-minutes."]}}